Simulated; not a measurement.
{"step": "AlHCl2* → AlCl2* + H*", "face": "Rh(111)", "about": "Part of a network of reactions for the thermal atomic layer deposition of Rh on itself. The slab was cut from the crystal at rev-vdW-DF2's lattice (a = 3.811 Å), and is 6.6 Å thick, with its lowest 50% of atoms held. In rev-vdW-DF2's tests of this slab with Cl, CO and an adatom, a finer k-mesh than the energies' moved an energy of adsorption by up to 0.01 eV (0.6%), a wider cell (where the site was the same) by 0.04 eV (2.1%), and more held layers by 0.06 eV (3.0%), where the percentages are of those energies' mean size. The clean slab has no moment in rev-vdW-DF2, but r²SCAN+rVV10 has a magnetic state that is 3 meV an atom lower, which isn't used.", "method": "Plane-wave PAW DFT in our DFT code. rev-vdW-DF2 made the structures and vibrations, from starts that learned potentials proposed, and r²SCAN+rVV10, optB88-vdW and RPBE are single points on those structures. optB88-vdW is close kin to rev-vdW-DF2, so their agreement shows little, and RPBE has no dispersion, so it binds large fragments too weakly. A star marks what is adsorbed. Each fragment is alone in its cell on a clean face, where a film that grows is crowded and rough. Energies are electronic, with no zero-point energy unless they say so. The slab is Rh64, with its lowest 32 atoms held, in a cell of 1.01 nm² by 22.5 Å, with a dipole correction. Its k-mesh is 2×2 shifted for structures and 3×3 shifted for energies, which are extrapolated from a Gaussian smearing of 0.2 eV. Each energy had a search for lower electronic states. rev-vdW-DF2's also tested for a magnet, and the other methods have spin only where it found one. Wavenumbers are with the slab held still, so by the reduced mass the stretch of a bond to one of its atoms is too low, by up to about half where that atom is much the lighter. Reactants and products are each at their lowest found, and apart, from runs that aren't among those timed here. Free molecules and solids were relaxed in rev-vdW-DF2 too, in cells and meshes of their own, and each method has one cutoff for them and the slab. Atoms count as bonded within 1.22 times the sum of their covalent radii plus 0.1 Å, and hollows of different stacking aren't told apart.", "search": "The learned potential PET-MAD began 18 scans and 40 guesses with the bonds half made, and refined the lowest, which it also tried at 24 other places. Another learned potential climbed from 32 copies of the lowest tops. DFT tried 2 of the lowest paths, and a lower one may exist. Moves between sites and conformers are taken to be faster than the step. One calculator jumped between all these structures, which is the likely cause of any warning on its trajectory's energy.", "known_errors": ["Against 15 barriers of small molecules on Ru, Rh, Ir and NiAl, derived from measurements (three are those of functionals that match molecular beams, one of them RPBE), the mean absolute error was 0.41 eV (46% of the mean size) in rev-vdW-DF2, 0.50 (55%) in r²SCAN+rVV10, 0.35 (39%) in optB88-vdW and 0.16 (18%) in RPBE. On average rev-vdW-DF2 put the 7 from the gas 0.56 eV (77%) too low, the 5 splittings on the surface 0.29 eV (31%) too low and the 3 recombinations 0.28 eV (22%) too high. In rev-vdW-DF2, 29 differences between them of over 0.2 eV (0.87 on average) were 58% off, and 86% had the right sign. So rev-vdW-DF2 missed our pass mark (0.2 eV and 25%, with differences under 50% off and 85% right in sign). RPBE met it. Trends between faces are barely tested. No measured case had a halogen, a precursor or a large ligand, or was on Mo or a silicide.", "In all 26 whole reactions that were checked against tabulated enthalpies (of metal halides, carbonyls and RuO₄), all four methods put the way from the gaseous precursor to the film too far uphill, by a mean 1.6 to 1.9 eV a molecule (47% to 57% of the mean size). Their spread doesn't show this error, and how it's shared among the steps is unknown.", "A random 162 steps were searched again on PET-MAD alone, about three times as hard and from another seed. In rev-vdW-DF2 its top was over 0.1 eV lower (about 14% of a typical barrier) in 24, and that much higher in 11. Only 10 of the lower ones were converged saddles that lead to the products, and those were at most 0.5 eV lower.", "As a test of the program alone, VASP made r²SCAN+rVV10 single points on the same structures for 1099 steps of smaller fragments without spin. Its barriers differed from our DFT code's by a mean 0.004 eV (0.6% of their mean size), and by at most 0.03."], "outcome": "The top is a saddle that was converged on DFT's forces, with a negative curvature along its mode. DFT relaxations from its two sides gave the structures before and after it. Those could stop at 0.05 eV/Å, so either may be a shelf and no true minimum.", "top_above_the_reactants_eV": {"rev-vdW-DF2": 0.02, "r²SCAN+rVV10": 0.03, "optB88-vdW": 0.03, "RPBE": 0.03, "range": "0.01 eV, of values near zero (0.01 eV without RPBE)"}, "top_above_the_free_molecule_eV": {"rev-vdW-DF2": -2.84, "r²SCAN+rVV10": -3.29, "optB88-vdW": -2.77, "RPBE": -1.91, "range": "1.38 eV, 51% of their mean size (0.52 eV without RPBE)", "signs": "agree"}, "reaction_energy_eV": {"rev-vdW-DF2": -0.04, "r²SCAN+rVV10": -0.01, "optB88-vdW": -0.02, "RPBE": -0.03, "range": "0.03 eV, of values near zero (0.03 eV without RPBE)", "signs": "too near zero to tell"}, "rates": {"about": "By transition-state theory, at kT/h over the highest in free energy of the top and the two sides, with no tunnelling, diffusion or count of equivalent paths. Where two fragments meet, a constant is per site, and is to be multiplied by both coverages. The adsorbate's atoms vibrate harmonically on a rigid slab, with imaginary modes and those under 50 cm⁻¹ raised to that, which understates the entropy of what is loosely bound.", "°C": [200, 300, 400], "forward": "In every method its free energy only falls, so it's at the theory's ceiling of kT/h, about 1e13 per s.", "backward": {"rev-vdW-DF2_zero_point_change_to_the_top_eV": -0.03, "rev-vdW-DF2_prefactor_over_the_top_at_300_°C_per_s": "1.4e+13", "log10_rate_constant_per_s": {"rev-vdW-DF2": [12.5, 12.7, 12.9], "r²SCAN+rVV10": [12.9, 13.0, 13.1], "optB88-vdW": [12.8, 12.9, 13.0], "RPBE": [12.7, 12.9, 13.0], "range": [0.4, 0.3, 0.2], "range_without_RPBE": [0.4, 0.3, 0.2]}}, "from_the_gas": {"about": "Of an ideal gas that is trapped at every collision, and then either leaves or takes this step, on 15 sites a nm².", "collisions_per_site_and_s_at_10_Pa": [8100.0, 7400.0, 6800.0], "log10_chance_per_collision": {"rev-vdW-DF2": [0.0, 0.0, 0.0], "r²SCAN+rVV10": [0.0, 0.0, 0.0], "optB88-vdW": [0.0, 0.0, 0.0], "RPBE": [0.0, 0.0, 0.0], "range": [0.0, 0.0, 0.0], "range_without_RPBE": [0.0, 0.0, 0.0]}}}, "in_rev-vdW-DF2": {"apart": {"AlHCl2*": "Al to 3 Rh; Cl to 1 Rh; H to 1 Rh", "AlCl2*": "Al to 3 Rh; Cl to 1 Rh", "H*": "H to 3 Rh"}, "along_the_path": {"before": {"eV_against_the_top_on_the_structures_mesh": -0.01, "parting_Al1–H4_Å": 2.01, "bonded": "Al to 3 Rh; Cl to 1 Rh; H to 1 Rh"}, "top": {"eV_against_the_top_on_the_structures_mesh": 0.0, "parting_Al1–H4_Å": 2.3, "bonded": "Al to 3 Rh; Cl to 1 Rh; H to 1 Rh"}, "after": {"eV_against_the_top_on_the_structures_mesh": -0.11, "parting_Al1–H4_Å": 2.96, "bonded": "Al to 3 Rh; Cl to 1 Rh; H to 3 Rh"}}, "at_the_top": {"bonds_to_the_slab_Å": {"Al1–Rh(s)": [2.42, 2.48, 2.92], "Cl2–Rh(s)": [2.46], "H4–Rh(s)": [1.62]}, "own_bonds_Å": {"Al1–Cl2": 2.26, "Al1–Cl3": 2.11}, "bader_charge_e": 0.58, "bader_charges_e": {"Al1": 2.15, "Cl2": -0.65, "Cl3": -0.79, "H4": -0.13}, "work_function_eV": {"clean": 5.43, "with_it": 5.79}, "d_band_centre_of_the_bonded_atoms_when_clean_eV": -1.77, "largest_move_of_a_slab_atom_Å": 0.1, "wavenumbers_cm-1": "321i 41 48 68 87 173 181 217 231 354 538 1809", "structure_Å": "Al1 0.00 0.00 2.06; Cl2 -1.91 1.10 2.56; Cl3 0.94 -0.67 3.82; H4 1.24 1.85 1.46; Rh(s) -0.50 -1.31 0.02; Rh(s) -1.88 1.07 0.09; Rh(s) 0.88 1.09 0.08"}}, "notes": ["No barrier was sought between the gas and its adsorbed state."], "run_times": ["a search for a fragment's poses with the learned potential PET-MAD (68 atoms): 438 s on 16 vCPUs (Intel Xeon).", "a search for a step's saddles with the learned potential PET-MAD (68 atoms): 593 s on 16 vCPUs (AMD EPYC).", "rev-vdW-DF2 search for a saddle and its ends in our DFT code, with the learned potential PET-MAD choosing the steps (68 atoms): 377 s on 16 vCPUs (AMD EPYC).", "rev-vdW-DF2 relaxation of a slab in our DFT code (64 atoms): 27 s on 16 vCPUs (AMD EPYC).", "rev-vdW-DF2 single point on a slab in our DFT code, with a search for lower electronic states, 3 runs (64 to 68 atoms): 21 to 254 s each on 16 vCPUs (AMD EPYC).", "r²SCAN+rVV10 single point on a slab in our DFT code, with a search for lower electronic states, 2 runs (64 to 68 atoms): 103 to 176 s each on 16 vCPUs (AMD EPYC, Intel Xeon).", "optB88-vdW single point on a slab in our DFT code, with a search for lower electronic states, 2 runs (64 to 68 atoms): 43 to 92 s each on 16 vCPUs (AMD EPYC, Intel Xeon).", "RPBE single point on a slab in our DFT code, with a search for lower electronic states, 2 runs (64 to 68 atoms): 26 to 97 s each on 16 vCPUs (AMD EPYC, Intel Xeon).", "searches for saddles and their ends with a learned potential, and not DFT (68 atoms): 23 s on one shared H100.", "rev-vdW-DF2 force constants of an adsorbate by finite differences in our DFT code (68 atoms): 295 s on 16 vCPUs (AMD EPYC)."]}